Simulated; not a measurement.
{"reaction": "LaCp3(NH3) → LaCp3 + NH3", "what": "Loss of NH3 from amminetris(cyclopentadienyl)lanthanum as a neutral molecule, in the gas", "ligands": {"Cp": "cyclopentadienyl", "NH3": "ammine"}, "about": "Each species is calculated as one uncharged molecule in vacuum, in its lowest form found, whatever its form in a real solid, liquid or vapour. Molecules are chosen to fill series, and some have never been made.", "series": ["Loss of L from LaCp3L as a neutral molecule, in the gas"], "method": {"program": "The DFT code, in Gaussian basis sets, with all electrons and scalar relativity (X2C).", "structures": "Shapes, conformers and spins were searched with the learned potential OrbMol-v2. The lowest few of each spin were then relaxed in PBE0-D3(BJ), which also gave the harmonic vibrations. That used x2c-TZVPPall on C and H, and the energies' basis on other atoms.", "energies": "Single points on those structures, each with a search for lower electronic states, in x2c-TZVPPall (quadruple zeta from K on) with added diffuse functions, and with no counterpoise correction. Open shells are unrestricted, and so is a singlet where that lowers it. Each species has the spin that is lowest in ωB97M-V, which is the main method. ωB97M(2) is a double hybrid.", "CCSD(T)": "On restricted Hartree–Fock orbitals, in x2c-TZVPPall, plus MP2's change on going to x2c-QZVPPall with added diffuse functions. Hf to Hg instead have cc-pwCVTZ-PP and cc-pwCVQZ-PP, with core potentials. The valence is correlated, with any shells just under it, and the rest is frozen. It isn't extrapolated to a complete basis.", "thermal_terms": "An ideal gas at 1 bar, of rigid rotors with PBE0-D3(BJ)'s unscaled harmonic vibrations. The entropy of modes under about 100 cm⁻¹ is damped by Grimme's formula. Only one conformer counts, so entropies and free energies of floppy molecules are rough. All the methods share these terms, and the spin–orbit shift.", "charges_and_bond_orders": "Intrinsic charges and spin populations come from the DFT code's own form of intrinsic atomic orbitals, and bond orders are Wiberg–Mayer indices in similar orbitals.", "spin_orbit_coupling": "Its shift is that of self-consistent two-component PBE0, in a triple-zeta basis with spin–orbit core potentials on heavy atoms. A light degenerate radical has its first-order lowering instead, and a free F, Cl or Br atom has its hydride's shift plus that lowering (an atom's from the DFT code's built-in PBE atom)."}, "check_against_measurements": "This reaction counts as unchecked, as the check had too few cases like it. On 25 measured binding enthalpies of neutral ligands (mostly CO on transition metals, and amines and ethers on group 13), ωB97M-V is off by a mean of 13 kJ/mol (12%), and misses the marks that were set beforehand.", "check_of_the_search": "Of 139 random reactions that were searched again, with 2.5 times the effort and other random starts, 0 of 263 species and 2 of 32 saddles came out over 4 kJ/mol lower. The largest fall in a barrier was 41 kJ/mol (13%). The reaction enthalpies moved by a mean of 0.1 kJ/mol (0.04%). That leaves out 1 whose repeat hadn't ended.", "products_less_reactants": {"enthalpy_at_298_K_kJ_per_mol": {"ωB97M-V": 78.1, "PBE0-D3(BJ)": 73.8, "r²SCAN-D4": 76.0, "ωB97M(2)": 78.0, "CCSD(T)": 77.8}, "agreement": "The 5 values agree on its sign. They span 4 kJ/mol, or 5% of ωB97M-V's.", "its_parts_kJ_per_mol": {"ωB97M-V electronic energy": 85.0, "spin–orbit shift": 0.0, "PBE0-D3(BJ) zero-point energy": -8.3, "heating to 298 K": 1.5}, "PBE0-D3(BJ)_entropy_at_298_K_J_per_mol_K": 132, "ωB97M-V_Gibbs_energy_at_1_bar_kJ_per_mol": {"298 K": 39, "500 K": 12, "700 K": -14}, "D3(BJ)_dispersion's_part_of_PBE0's_value_kJ_per_mol": 14.4}, "the_broken_bond_in_PBE0-D3(BJ)": {"ligand": "NH3", "distances_Å": {"La–N": 2.686}, "bond_order": 0.35, "relaxed_force_constant_N_per_m": 56, "ligand's_intrinsic_charge_e": 0.17, "ligand's_Bader_charge_e": 0.05, "electronic_energy_to_part_the_unrelaxed_fragments_kJ_per_mol": 85, "their_relaxation_afterwards_kJ_per_mol": {"the rest": -4, "the ligand": 0}}, "ceilings_on_the_rate": {"method": "A rough ceiling, as no path was searched: the equilibrium constant, times the rate at which the two products would rejoin if every collision of hard spheres 5 Å across did so, and at most kT/h. A barrier to rejoining, a change of spin or the need to line up makes the real rate lower, perhaps by powers of ten. It's the forward rate alone, in the high-pressure limit, so a small molecule at a reactor's pressure can be far slower, and a surface far faster. The rates aren't checked against measurements, and an error of 10 kJ/mol changes one 8-fold at 300 °C. The methods share their entropies, whose error can be tenfold too, and isn't in the spread.", "200 °C": {"log10_of_the_rate_per_s": {"ωB97M-V": 8.3, "PBE0-D3(BJ)": 8.8, "r²SCAN-D4": 8.5, "ωB97M(2)": 8.3, "CCSD(T)": 8.3}, "spread_across_methods_in_powers_of_ten": 0.5, "in_ωB97M-V": {"set_by": "the products' parting", "ΔH_kJ_per_mol": 76, "log10_of_the_prefactor_of_exp(−ΔH/RT)_per_s": 16.7}}, "300 °C": {"log10_of_the_rate_per_s": {"ωB97M-V": 9.7, "PBE0-D3(BJ)": 10.1, "r²SCAN-D4": 9.9, "ωB97M(2)": 9.7, "CCSD(T)": 9.8}, "spread_across_methods_in_powers_of_ten": 0.4, "in_ωB97M-V": {"set_by": "the products' parting", "ΔH_kJ_per_mol": 74, "log10_of_the_prefactor_of_exp(−ΔH/RT)_per_s": 16.5}}, "400 °C": {"log10_of_the_rate_per_s": {"ωB97M-V": 10.7, "PBE0-D3(BJ)": 11.1, "r²SCAN-D4": 10.9, "ωB97M(2)": 10.7, "CCSD(T)": 10.8}, "spread_across_methods_in_powers_of_ten": 0.3, "in_ωB97M-V": {"set_by": "the products' parting", "ΔH_kJ_per_mol": 73, "log10_of_the_prefactor_of_exp(−ΔH/RT)_per_s": 16.4}}}, "species": [{"species": "LaCp3(NH3)", "name": "amminetris(cyclopentadienyl)lanthanum", "formula": "C15H18LaN", "spin": "singlet", "starts_relaxed": {"by the learned potential": 48, "by DFT, until clearly higher": 1}, "in_PBE0-D3(BJ)": {"bonds_to_the_centre": [{"ligand": "Cp", "count": 3, "binds": "by 5 of its 5 possible donor atoms", "distances_Å": {"La–C": [2.819, 2.823, 2.842, 2.855, 2.861]}, "sum_of_those_bonds'_orders": 1.0, "ligand's_intrinsic_charge_e": -0.42}, {"ligand": "NH3", "count": 1, "distances_Å": {"La–N": 2.686}, "bond_order": 0.35, "relaxed_force_constant_N_per_m": 56, "ligand's_intrinsic_charge_e": 0.17}], "angles_degrees": {"Cp–La–Cp": [119], "Cp–La–N": [96]}, "centre's_charge_e": {"intrinsic": 1.08, "Bader": 1.89}, "dipole_moment_D": 3.93, "highest_filled_level_eV": -5.68, "orbital_gap_eV": 4.82, "zero_point_energy_kJ_per_mol": 756.4, "entropy_at_298_K_J_per_mol_K": 561, "strongest_harmonic_infrared_bands_[cm⁻¹,km/mol]": [[437, 55], [774, 435], [783, 258], [1039, 96], [1144, 215]], "atoms_Å": "La 0.000 0.000 0.000; C 0.769 2.703 -0.420; C -0.149 2.783 0.649; C -1.425 2.469 0.154; C -1.300 2.184 -1.220; C 0.056 2.341 -1.576; H 1.829 2.909 -0.369; H 0.079 3.079 1.664; H -2.341 2.449 0.725; H -2.107 1.924 -1.891; H 0.471 2.209 -2.564; C -2.695 -0.649 0.527; C -2.129 -0.519 1.807; C -1.254 -1.609 2.006; C -1.278 -2.407 0.850; C -2.160 -1.809 -0.071; H -3.415 0.020 0.080; H -2.349 0.262 2.520; H -0.695 -1.821 2.908; H -0.719 -3.317 0.695; H -2.410 -2.192 -1.051; C 1.364 -0.953 -2.276; C 1.149 -2.104 -1.490; C 1.971 -2.015 -0.354; C 2.707 -0.814 -0.445; C 2.336 -0.162 -1.633; H 0.892 -0.734 -3.224; H 0.472 -2.913 -1.723; H 2.045 -2.751 0.434; H 3.460 -0.474 0.253; H 2.727 0.778 -1.991; N 1.345 0.371 2.295; H 0.730 0.685 3.036; H 2.073 1.066 2.186; H 1.785 -0.487 2.606"}}, {"species": "LaCp3", "name": "tris(cyclopentadienyl)lanthanum", "formula": "C15H15La", "spin": "singlet", "starts_relaxed": {"by the learned potential": 32, "by DFT, until clearly higher": 1}, "in_PBE0-D3(BJ)": {"bonds_to_the_centre": [{"ligand": "Cp", "count": 3, "binds": "by 5 of its 5 possible donor atoms", "distances_Å": {"La–C": [2.808, 2.81, 2.814, 2.815, 2.832]}, "sum_of_those_bonds'_orders": 1.06, "ligand's_intrinsic_charge_e": -0.38}], "angles_degrees": {"Cp–La–Cp": [120]}, "centre's_charge_e": {"intrinsic": 1.15, "Bader": 1.88}, "dipole_moment_D": 0.01, "highest_filled_level_eV": -5.94, "orbital_gap_eV": 4.54, "zero_point_energy_kJ_per_mol": 657.5, "entropy_at_298_K_J_per_mol_K": 501, "strongest_harmonic_infrared_bands_[cm⁻¹,km/mol]": [[230, 32], [263, 60], [783, 587], [793, 90], [1039, 93]], "atoms_Å": "La 0.000 0.000 0.000; C -1.678 0.941 -2.046; C -0.981 -0.130 -2.630; C 0.368 0.259 -2.779; C 0.499 1.575 -2.300; C -0.761 1.994 -1.834; H -2.733 0.961 -1.811; H -1.404 -1.080 -2.923; H 1.156 -0.336 -3.221; H 1.406 2.159 -2.287; H -0.994 2.967 -1.423; C 2.585 -0.332 1.067; C 2.692 0.777 0.198; C 1.975 1.843 0.767; C 1.424 1.395 1.987; C 1.813 0.057 2.177; H 3.047 -1.299 0.923; H 3.238 0.803 -0.733; H 1.873 2.835 0.350; H 0.839 1.990 2.676; H 1.560 -0.564 3.022; C -1.232 -2.513 0.309; C -2.313 -1.632 0.126; C -2.390 -0.798 1.256; C -1.367 -1.179 2.152; C -0.651 -2.237 1.567; H -0.924 -3.291 -0.376; H -2.965 -1.597 -0.734; H -3.130 -0.027 1.427; H -1.177 -0.741 3.121; H 0.187 -2.757 2.007"}}, {"species": "NH3", "name": "ammonia", "formula": "H3N", "smiles": "N", "spin": "singlet"}], "run_times": ["search over shapes, conformers and spins, with the learned potential OrbMol-v2, 3 runs (4 to 35 atoms): 11 to 550 s each on 4 vCPUs (AMD EPYC).", "PBE0-D3(BJ) relaxations and vibrations, in the DFT code, 2 runs (31 to 35 atoms): 278 to 1,349 s each on 16 vCPUs (AMD EPYC, Intel Xeon).", "single points in four functionals, with PBE0's charges and bond orders, in the DFT code, 2 runs (31 to 35 atoms): 197 to 380 s each on 16 vCPUs (AMD EPYC).", "PBE0-D3(BJ) relaxations and vibrations, in the DFT code (4 atoms): 7 s on 4 vCPUs (AMD EPYC).", "single points in four functionals, with PBE0's charges and bond orders, in the DFT code (4 atoms): 15 s on 4 vCPUs (AMD EPYC).", "PBE0 single points without and with spin–orbit coupling, in the DFT code, 2 runs (31 to 35 atoms): 15 to 57 s each on 16 vCPUs (AMD EPYC).", "CCSD(T) in a triple-zeta basis, and MP2 in a quadruple-zeta one, in the DFT code, 2 runs (31 to 35 atoms): 143 to 145 s each on one H200.", "PBE0 single points without and with spin–orbit coupling, in the DFT code (4 atoms): 3 s on 4 vCPUs (AMD EPYC).", "CCSD(T) in a triple-zeta basis, and MP2 in a quadruple-zeta one, in the DFT code (4 atoms): 3 s on 4 vCPUs (AMD EPYC).", "PBE0-D3(BJ) single points of the two unrelaxed fragments, in the DFT code (31 atoms): 35 s on 16 vCPUs (AMD EPYC)."]}